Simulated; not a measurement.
{"formula": "KLiInCl3", "space_group": "P2_1/m", "property": "spin–orbit splittings at the band edges", "method": {"name": "r²SCAN with spin–orbit coupling", "program": "dft", "known_error": "In our tests on 11 semiconductors with no atom heavier than tellurium, r²SCAN's split-off energies were typically 5% under the measured ones (in Carrier and Wei, arXiv:cond-mat/0403409), while its gaps are usually too narrow, and its spin splittings have had only one test against measurement (Sakano et al., arXiv:1205.3005)."}, "notes": ["The bands, and so the gap, were made self-consistent with spin–orbit coupling, with no atom moved.", "The crystal has an inversion, which with time reversal keeps every level twofold, so no band's spins are split.", "Coordinates of k are in the reciprocal axes of the conventional cell.", "The remaining notes are on the crystal's structure and ground state.", "The gap of a halide in r²SCAN+rVV10 is typically 25 to 35% too narrow, by our tests."], "structure": {"cell": {"a": 9.14, "b": 4.032, "c": 9.222, "beta": 89.81}, "sites": [["K", "2e", 0.1751, 0.25, 0.131], ["Li", "2e", 0.5812, 0.25, 0.1049], ["In", "2e", 0.2052, 0.25, 0.5967], ["Cl", "2e", 0.5459, 0.25, 0.8453], ["Cl", "2e", 0.8326, 0.25, 0.132], ["Cl", "2e", 0.9054, 0.25, 0.6308]], "relaxed_in": "r²SCAN+rVV10", "starting_structure": "a calculated one from the Alexandria database"}, "values": {"r²SCAN_gap_without_the_coupling_eV": 3.41, "r²SCAN_gap_with_the_coupling_eV": 3.39, "valence_top_at": "near k = (0, 0.23, 0)", "conduction_bottom_at": "near k = (0.5, 0.48, 0)", "valence_spin_splitting_meV": 0, "valence_spin_splitting_coefficient_α_eV_Å": 0, "conduction_spin_splitting_meV": 0, "conduction_spin_splitting_coefficient_α_eV_Å": 0}, "ground_state": {"method": "r²SCAN+rVV10", "program": "dft", "energy_above_hull_meV_per_atom": 66, "magnetic_order": "none"}, "notes_on_the_results": {"notes": ["Without the coupling, neither edge is a threefold level that lies clear of the other bands, so no split-off energy is given."]}, "run_times": {"this_property": ["r²SCAN single point, 2 runs (12 atoms): 9 s (36 k-points) and 22 s (108 k-points) on 4 vCPUs (Intel Xeon).", "r²SCAN single point with band energies (12 atoms, 36 k-points, bands at 74 k-points): 7 s on 16 vCPUs (Intel Xeon).", "r²SCAN single point with band energies, 2 runs (12 atoms, 36 k-points): 13 s (bands at 23 k-points) and 37 s (bands at 40 k-points) on 4 vCPUs (Intel Xeon).", "r²SCAN+SOC single point with band energies (12 atoms, 36 k-points, with a search for the band edges over many further k-points): 20 s on 16 vCPUs (Intel Xeon).", "Together these used 13 vCPU-minutes."]}}